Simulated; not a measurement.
{"formula": "Pb4Sn2Sb2O13", "space_group": "Imm2", "property": "effective masses", "method": {"name": "r²SCAN without spin–orbit coupling or phonons, as the bare bands' conductivity masses, averaged over each edge's carriers at 300 K", "program": "The DFT code and BoltzTraP2 26.3.1", "known_error": "We have no test on bands as narrow as its holes', whose masses depend strongly on the functional, and whose real carriers often hop as small polarons, while in our tests the electrons' masses of 12 semiconductors were 8% off HSE06's."}, "notes": ["A carrier's mass is the harmonic mean over directions.", "The distance to the next band is the least at one k-point, among the states within 0.1 eV of the edge.", "Spin–orbit coupling on its heavy atoms can change the masses markedly.", "Coordinates of k are in the reciprocal axes of the conventional cell.", "The remaining notes are on the crystal's structure and ground state.", "The gap in r²SCAN is typically 20 to 30% too narrow, by our tests.", "With spin–orbit coupling a gap in r²SCAN is usually too narrow, so it needn't be nearer the real one than the gap without."], "values": {"electron_mass_mₑ": 0.31, "electron_masses_by_direction_mₑ": {"along a": 0.29, "along c": 0.31, "along b": 0.33}, "electron_density_of_states_mass_mₑ": 0.3, "effective_density_of_conduction_states_at_300_K_per_cm3": 4.2e+18, "conduction_bottom_at": "Γ", "distance_to_the_next_conduction_band_eV": 1.37, "hole_mass_mₑ": 3.9, "hole_masses_by_direction_mₑ": {"along a": 2.4, "along c": 4.7, "along b": 6.4}, "hole_density_of_states_mass_mₑ": 7.2, "effective_density_of_valence_states_at_300_K_per_cm3": 4.9e+20, "valence_top_at": "near k = (0.67, 0, 0)", "distance_to_the_next_valence_band_eV": 0.01}, "structure": {"cell": {"a": 7.475, "b": 7.519, "c": 10.606}, "sites": [["Pb", "4c", 0.2532, 0, 0], ["Pb", "4d", 0, 0.2508, 0.2519], ["Sn", "4c", 0.2504, 0, 0.5016], ["Sb", "4d", 0, 0.2508, 0.7523], ["O", "2a", 0, 0, 0.1226], ["O", "2a", 0, 0, 0.4225], ["O", "2a", 0, 0, 0.8195], ["O", "2b", 0, 0.5, 0.0783], ["O", "2b", 0, 0.5, 0.6865], ["O", "8e", 0.1909, 0.298, 0.8759], ["O", "8e", 0.1934, 0.2043, 0.6284]], "relaxed_in": "r²SCAN", "starting_structure": "a calculated one from the Materials Project"}, "ground_state": {"method": "r²SCAN", "program": "dft", "energy_above_hull_meV_per_atom": 0, "magnetic_order": "none"}, "run_times": {"this_property": ["r²SCAN single point with band energies, 6 runs (21 atoms, 3×3×3 k-mesh): from 21 s (bands at 38 k-points) to 83 s (bands at 320 k-points) on 16 vCPUs (Intel Xeon), summing to 4.9 min.", "r²SCAN single point with band energies (21 atoms, 3×3×3 k-mesh, bands at 1 k-point): 19 s on 4 vCPUs (Intel Xeon).", "BoltzTraP2, band interpolation and Boltzmann transport (21 atoms, 4 bands, 591 irreducible k-points): 14 s on 4 vCPUs (Intel Xeon).", "Together these used 81 vCPU-minutes."]}}